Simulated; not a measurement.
{"formula": "Cu2ZrGa", "space_group": "Fm-3m", "property": "optical response and colour of a metal", "method": {"name": "r²SCAN", "program": "dft", "known_error": "In our tests on 21 metals, its reflectance near 633 nm missed the measured one by 4 percentage points in the median, but by 19 to 28 in copper, TiN and AuAl₂, and in an earlier test by 38 in VN."}, "notes": ["The spectrum is that of independent particles, without local fields or spin–orbit coupling. The free electrons' damping isn't calculated, but taken as 0.1 eV. The transitions between bands are smeared by 0.1 eV, and their lifetimes, which would smooth peaks and dips, are left out.", "A reflectance is a flat surface's at normal incidence, and the colour is that of its mirror reflection in daylight. They and ε are means over polarisations. The film is free-standing and has that mean ε, and the sunlight is AM1.5G. The sphere is far smaller than the wavelength, and a value for a range is a mean over photon energy. The dip is the lowest clear local minimum from 390 to 750 nm, and its place is only rough.", "r²SCAN puts the filled d bands of Cu too high, so any transitions from them begin too low, in a true metal by some tenths of an eV.", "The lowest plasmon is taken as the first energy at which ε₁ rises through zero with an ε₂ under 2, or under 5 if that zero is sharp. The strongest peak of energy loss can lie far higher. Over 8 eV ε₁ often grazes zero, so the plasmon can be many eV wide, and another zero could have counted. Its energy hasn't been tested against measurement."], "values": {"unscreened_plasma_energy_of_free_electrons_eV": 5.55, "lowest_plasmon_eV": 14.95, "interband_onset_eV": 0.65, "reflectance_percent": {"450 nm": 47, "550 nm": 44, "633 nm": 48, "650 nm": 48}, "permittivity_at_633_nm": {"ε1": 5.8, "ε2": 18}, "dip_in_reflectance": {"wavelength_nm": 520, "reflectance_percent": 40}, "interband_ε2": {"0.5 eV": 0.18, "0.75 eV": 2.2, "1 eV": 6.8, "1.25 eV": 11, "1.5 eV": 13, "2 eV": 18, "3 eV": 13, "5 eV": 14}, "colour_CIELAB": {"L*": 73, "a*": 6, "b*": -1, "C*": 6}, "sunlight_absorbed_by_an_opaque_piece_percent": 50, "daylight_through_a_10_nm_film_percent": 30, "absorption_of_a_small_sphere_in_water_um2_per_um3": {"400 to 700 nm": 13, "700 to 1350 nm": 7.9}, "mean_interband_ε2_from_800_to_2500_nm": 7.0}, "structure": {"cell": {"a": 6.18}, "sites": [["Cu", "8c", 0.25, 0.25, 0.25], ["Zr", "4a", 0, 0, 0], ["Ga", "4b", 0.5, 0.5, 0.5]], "relaxed_in": "r²SCAN", "starting_structure": "a calculated one from the Alexandria database"}, "ground_state": {"method": "r²SCAN", "program": "dft", "energy_above_hull_meV_per_atom": 61, "magnetic_order": "none"}, "notes_on_the_results": {"notes": ["The mean ε₁ first rises through zero at 1.10 eV, but with an ε₂ of 11 that is too damped to count as a plasmon. The lowest zero that is sharp, or has little loss, is the plasmon at 14.95 eV.", "Up to 8 eV, the mean ε₂ of the transitions between bands has local peaks of 18 at 1.9 eV, 17 at 2.7 eV, 16 at 4.2 eV and 17 at 5.2 eV. It first reaches 1 at 0.65 eV. A clear window, in which it stays under 1 just above the plasmon, is looked for only where the plasmon lies under 5 eV.", "Between 0.5 and 5 eV, a small sphere of it in water absorbs with its most prominent peak at 4.60 eV, where its cross-section for each volume is 39 μm² per μm³ and ε is −0.05 + 12i. The sphere's plasmon needs ε₁ near −3.5 and a small ε₂.", "The remaining notes are on the crystal's structure and ground state.", "Another structure of this formula, one from Alexandria in space group P6_3/mmc, lies 40 meV per atom below the crystal."]}, "run_times": {"this_property": ["r²SCAN single point with independent-particle optics (4 atoms, 1,024 k-points, 56 bands, k·p interpolation between the k-points): 16 s on 4 vCPUs (AMD EPYC)."]}}